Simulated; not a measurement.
{"formula": "VTe", "space_group": "P4/nmm", "property": "band gap and magnetic moments under pressure", "method": {"name": "r²SCAN+rVV10, from cells of slightly less and more volume with the shape and atoms relaxed, at 0 K", "program": "dft", "known_error": "In our tests of r²SCAN on nine mostly stiff crystals without moments, the gap's dE/d ln V was on average 1.0 eV from the measured one and its dE/dP 7 meV per GPa, though a soft crystal's error per GPa can be many times that, and those tests say nothing of a magnet's slopes."}, "notes": ["Its molecules, chains or layers are only weakly bound to one another, so the modulus, and any slope per GPa, is rough.", "The slopes leave out spin–orbit coupling, which can change them.", "The remaining notes are on the crystal's structure and ground state.", "r²SCAN+rVV10 can choose the wrong magnetic order, or give one to a crystal that really has none."], "caution": "The crystal's structure or ground state is in some doubt; see the notes after the results.", "values": {"gap_slope_with_pressure_meV_per_GPa": -92.8, "gap_slope_with_log_volume_eV": 2.12, "least_direct_gap_slope_with_log_volume_eV": 1.79, "log_moment_slope_with_log_volume": 0.85, "hydrostatic_bulk_modulus_GPa": 22.8}, "structure": {"origin_choice": 2, "cell": {"a": 3.893, "c": 6.714}, "sites": [["V", "2a", 0.75, 0.25, 0], ["Te", "2c", 0.25, 0.25, 0.2773]], "relaxed_in": "r²SCAN+rVV10", "starting_structure": "a calculated one from the Alexandria database"}, "ground_state": {"method": "r²SCAN+rVV10", "program": "dft", "energy_above_hull_meV_per_atom": 307, "band_gap_eV": 0.21, "band_gap_with_spin_orbit_eV": 0.22, "magnetic_order": "antiferromagnetic"}, "notes_on_the_results": {"notes": ["With 1% less and more volume (steps of 0.01 in ln V), and the shape and atoms relaxed, in the same magnetic order, the pressure changes by +0.24 and −0.22 GPa, which is a bulk modulus of 22.8 GPa. Each 1% of volume changes a by 0.22% and c by 0.56%.", "The r²SCAN+rVV10 gap changes by −21 meV when squeezed and by +21 meV when stretched, so dE/d ln V is 2.12 eV and dE/dP is −92.8 meV per GPa.", "The least direct gap changes by −18 meV when squeezed and by +18 meV when stretched, so its dE/d ln V is 1.79 eV and its dE/dP is −78.4 meV per GPa.", "The integral of the spin density's size, which is 1.08 μB per atom, changes by −0.86% when squeezed and by +0.84% when stretched, so d ln m/d ln V is 0.85.", "The remaining notes are on the crystal's structure and ground state.", "The crystal's relaxation began in space group Pmmn with 4 atoms in the primitive cell, and ended within 0.03 Å of the higher symmetry of space group P4/nmm.", "The crystal lies 307 meV per atom above another structure of this formula, in space group P6_3/mmc.", "In its magnetic order, a distortion strains the crystal by up to 0.7%, which is averaged out in the structure that is given.", "Calculated moments can open a gap as narrow as this crystal's in one that is really a metal, as r²SCAN's do in TaSe₂, though a real gap may also be wider."]}, "run_times": {"this_property": ["r²SCAN+rVV10 relaxation in a fixed cell, 7 runs (8 atoms, 180 k-points, spin-polarised): from 10 s (1 step) to 17 s (3 steps) on 16 vCPUs (AMD EPYC), summing to 97 s.", "r²SCAN+rVV10 single point with band energies, 3 runs (8 atoms, 180 k-points, bands at 181 k-points, spin-polarised): 16 to 22 s each on 16 vCPUs (AMD EPYC), summing to 55 s.", "Together these used 41 vCPU-minutes."]}}